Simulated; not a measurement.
{"formula": "ZnCr2Te4", "space_group": "Fd-3m", "property": "lattice thermal conductivity", "of": {"temperature_K": 600}, "method": {"name": "the phonons' Boltzmann equation with three-phonon, four-phonon and isotope scattering but none by electrons or spins, and wave-like tunnelling between branches, on forces from r²SCAN+rVV10", "program": "The DFT code, phono3py 4.13 and FourPhonon 1.3, with our own scripts for the force constants", "known_error": "In our test of r²SCAN near 300 K on 44 crystals that are bonded in three dimensions, it lay typically 13% above single crystals' measured values and 50% above polycrystals', and one in ten was off by a factor of 2. None of those was a metal or a magnet, or held hydrogen."}, "notes": ["The crystal is taken as perfectly ordered, and any mixing of its elements on one kind of site, as in a solid solution, would usually lower the conductivity, and greatly if their masses differ widely.", "The conductivity is a mean over directions, for the perfect lattice as it is at 0 K, whether or not that survives to this temperature.", "The force constants were fitted to the forces in 44 randomly displaced supercells, without the long-range forces of Born charges, which need a gap.", "The forces are those of the ferromagnetic state that was calculated, at 0 K. Heat that the spins carry is left out, and so is their scattering of phonons. That scattering would lower the lattice's part, above all where the spins are disordered.", "The strongest bonds set the cubic forces' share, which says little of a loosely held atom.", "The carriers' medians are weighted by the heat that each mode carries, and that of the free path needn't be the product of the other two. These medians follow whichever modes still carry the heat, so more scattering can raise them.", "Branches are counted from the lowest at each wavevector.", "The phonons' mesh has 729 wavevectors, and a listed mode's share of the heat is that of all its equivalent wavevectors together. The modes nearest Γ also stand for the longer waves that the mesh misses, so their shares, and those of the lowest frequencies, depend on the mesh.", "Tunnelling between branches is in the conductivity, and is left out of the shares of the heat and of the medians.", "The heat capacity and the diffusivity too are the vibrations' alone.", "The supercells' electrons are smeared by 0.2 eV, which weakens any anomaly that comes from the Fermi surface.", "Wavevectors q are in the reciprocal axes of the conventional cell.", "The values leave out spin–orbit coupling.", "The remaining notes are on the crystal's structure and ground state.", "r²SCAN+rVV10 can give a metal moments that are too large, or that the real one lacks, and can choose the wrong order."], "caution": "The crystal's structure or ground state is in some doubt; see the notes after the results.", "values": {"conductivity_W_per_m_K": 4.7, "isotopically_pure_conductivity_W_per_m_K": 4.7, "conductivity_in_100_nm_grains_W_per_m_K": 2.6, "frequency_below_which_heat_is_carried_in_100_nm_grains_cm-1": {"50%": 48, "90%": 89}, "percent_of_heat_by_the_lowest_three_branches_in_100_nm_grains": 70, "lattice_thermal_diffusivity_mm2_per_s": 3.0, "isochoric_heat_capacity_MJ_per_m3_K": 1.57, "heat_carriers": {"median_free_path_nm": 66, "median_speed_km_per_s": 2.0, "median_lifetime_ps": 28, "percent_of_heat_capacity_that_carries_half_the_heat": 0.87}, "frequency_below_which_heat_is_carried_cm-1": {"50%": 38, "90%": 78}, "percent_of_heat_by_frequency_cm-1": {"0 to 20": 14, "20 to 30": 24, "30 to 40": 13, "40 to 50": 19, "50 to 60": 10, "60 to 70": 5, "70 to 80": 6, "80 to 90": 4, "90 to 100": 2, "over 100": 4}, "percent_of_heat_by_branch": {"1": 24, "2": 30, "3": 28, "4": 2, "5": 2, "6": 3, "7 to 42": 11}, "modes_that_carry_the_most_heat": [{"branch": 3, "at": "q = (1/9, 1/9, 1/9)", "equivalent_wavevectors": 8, "frequency_cm-1": 23, "speed_km_per_s": 4.0, "lifetime_ps": 100, "percent_of_heat": 8.3}, {"branch": 3, "at": "q = (1/3, 1/9, 1/9)", "equivalent_wavevectors": 24, "frequency_cm-1": 42, "speed_km_per_s": 3.6, "lifetime_ps": 31, "percent_of_heat": 4.3}, {"branch": 1, "at": "q = (2/9, 0, 0)", "equivalent_wavevectors": 6, "frequency_cm-1": 15, "speed_km_per_s": 2.2, "lifetime_ps": 220, "percent_of_heat": 3.9}, {"branch": 2, "at": "q = (2/9, 0, 0)", "equivalent_wavevectors": 6, "frequency_cm-1": 15, "speed_km_per_s": 2.2, "lifetime_ps": 220, "percent_of_heat": 3.9}, {"branch": 2, "at": "q = (1/3, 1/9, 1/9)", "equivalent_wavevectors": 24, "frequency_cm-1": 23, "speed_km_per_s": 2.0, "lifetime_ps": 72, "percent_of_heat": 3.2}, {"branch": 3, "at": "q = (2/9, 2/9, 0)", "equivalent_wavevectors": 12, "frequency_cm-1": 36, "speed_km_per_s": 3.7, "lifetime_ps": 38, "percent_of_heat": 3.1}, {"branch": 3, "at": "q = (2/9, 0, 0)", "equivalent_wavevectors": 6, "frequency_cm-1": 25, "speed_km_per_s": 3.7, "lifetime_ps": 61, "percent_of_heat": 3.0}, {"branch": 2, "at": "q = (2/9, 2/9, 0)", "equivalent_wavevectors": 12, "frequency_cm-1": 21, "speed_km_per_s": 2.2, "lifetime_ps": 100, "percent_of_heat": 3.0}], "heat_capacity_weighted_anharmonic_linewidth_percent_of_frequency": 1.6, "cubic_forces_at_classical_thermal_displacements_percent_of_harmonic": 26, "four_phonon_percent_of_heat_carrying_phonons_scattering": 12, "tunnelling_percent_of_conductivity": 4}, "structure": {"origin_choice": 2, "cell": {"a": 11.343}, "sites": [["Zn", "8a", 0.125, 0.125, 0.125], ["Cr", "16d", 0.5, 0.5, 0.5], ["Te", "32e", 0.2592, 0.2592, 0.2592]], "relaxed_in": "r²SCAN+rVV10", "starting_structure": "a calculated one, made by putting other elements into a structure from the Materials Project or the Crystallography Open Database and relaxing it with the learned potential PET-OMat"}, "ground_state": {"method": "r²SCAN+rVV10", "program": "dft", "energy_above_hull_meV_per_atom": 0, "magnetic_order": "ferromagnetic"}, "notes_on_the_results": {"notes": ["In r²SCAN+rVV10 the crystal has no gap, or one of under 0.1 eV. Heat that electrons carry, which is most of a good metal's, is left out, and so is their scattering of phonons. In our test, InAs, InSb and black phosphorus, whose calculated gaps are under 0.1 eV, came within 13% of their measured conductivities. Cu, TiC and θ-TaN came within 15% of the lattice's part in published calculations that have that scattering, but W was 4 times as high. Al was about 2 to 3.5 times as high as published even without it. TiN, HfN, TaC and NbC, which were checked for their high values, were 4 to 9 times as high as published lattice parts.", "The conductivity would be 14% higher without four-phonon scattering, and 1% lower in the relaxation-time approximation.", "Our own correction for the longest sound waves, which phono3py's mesh samples poorly, gives 12% of the conductivity.", "The grains' walls are taken to scatter every phonon. The conductivity in grains includes 0.18 W/(m K) of tunnelling, which was calculated again with the walls' scattering added to the modes' widths.", "Tunnelling isn't calculated again for the mean values without four-phonon scattering and with one isotope of each element, but is held at 0.18 W/(m K).", "By the fitted force constants, the lowest optical mode at Γ is 72 cm⁻¹, with 82% of its kinetic energy on Te and 18% on Cr; and the lowest mode of the waves that double the cell, at L, is 41 cm⁻¹, moving the atoms mostly across the wavevector, with 79% of its kinetic energy on Te and 16% on Cr. A mode can be low because its atoms are heavy, so these shares needn't show which atom is held most loosely.", "A separate calculation of its harmonic spectrum, by frozen waves, found no imaginary mode at its own wavevectors.", "The remaining notes are on the crystal's structure and ground state.", "The ground state's bands, in r²SCAN+rVV10, touch or overlap only slightly, and that functional can close a real gap.", "Spin–orbit coupling takes the ground state's density of states at the Fermi level from 0.02 to 0.11 per eV per atom."]}, "run_times": {"this_property": ["Drawing of randomly displaced supercells: 1 s on 4 vCPUs (AMD EPYC).", "r²SCAN+rVV10 single point, 48 runs (spin-polarised): from 46 s (42 atoms, 18 k-points) to 3.0 min (70 atoms, 30 k-points) on 16 vCPUs (AMD EPYC), summing to 72 min.", "phono3py and FourPhonon, phonon Boltzmann transport with three-phonon scattering and randomly sampled four-phonon processes, after a fit of force constants to given forces (14 atoms, 729 three-phonon q-points): 2.3 min on 16 vCPUs (Intel Xeon).", "Together these used 20 vCPU-hours."]}}